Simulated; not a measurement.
{"formula": "KF·2H2O", "space_group": "Pmc2_1", "property": "point defect", "of": {"defect": "Cl on O's site", "site": ["O", "2a", 0, 0.3009, 0.2903]}, "method": {"name": "r²SCAN+rVV10 supercell at one k-point, searched from several starting structures in PBEsol, relaxed in VASP, given its energies by single points in our DFT code, corrected for its size, and set against HSE06's band edges", "program": "VASP 6.6.1 for the supercells' structures, with our DFT code for their energies, our DFT code for the band edges and the permittivity, and pydefect 0.10.1 for the correction", "known_error": "Twenty donors' levels were 0.15 eV from measured ones on average, but the seven deeper than 0.1 eV were 0.4 off and the worst 1.4; formation energies were 0.5 eV off for Schottky and Frenkel pairs, nearly all in halides, and a like calculation of neutral oxygen vacancies was 0.8 eV off. All those tests but the oxygen vacancies' had VASP's energies for the supercells, and not our DFT code's. The cells weren't relaxed again in our DFT code, which would usually change the energies only slightly."}, "notes": ["Charges from +1 to −1 were calculated, in a supercell of 64 atoms whose images lie 9.6 Å apart. There, at one mean-value k-point, away from Γ, VASP relaxed 13 defect structures with PBEsol, and then, with r²SCAN+rVV10, the best at each charge that the defect held. A relaxation stops, often at its first step in the second functional, once it is predicted to gain under 4 meV more in the first or 8 meV in the second, and that gain is counted. One that runs out of steps may have up to 50 meV left. The size correction (after Kumagai and Oba) uses a static permittivity of 3.7 to 4.6 by axis. Of two sites it is on the one that is lowest at a charge of +1, by 0.02 eV in PBEsol. Its other charges were started only there, and on another site its levels may differ.", "The remaining notes are on the crystal's structure and ground state.", "The gap in r²SCAN+rVV10 is typically 20 to 30% too narrow, by our tests."], "caution": "Some of these results are doubtful; see the notes after them.", "values": {"host_band_gap_eV": 7.27, "stable_charges": [1, -1], "transition_levels": [{"charges": "+1/-1", "above_valence_band_eV": 4.23, "below_conduction_band_eV": 3.04}], "formation_energy_with_fermi_level_at_valence_band_top_eV": {"+1": -1.66, "-1": 6.8}, "formation_energy_with_fermi_level_in_mid_gap_eV": 1.98, "growth_for_these_energies": {"favours_the_defect": "most", "chemical_potentials_from_elements_at_0_K_eV": {"Cl": -1.7, "O": -1.78}, "in_equilibrium_with": ["H₂ gas at 1000 K and 1 bar", "solid KCl from the Materials Project", "solid H₂O from the Materials Project", "solid KHF₂ from the Materials Project"]}}, "structure": {"cell": {"a": 4.054, "b": 5.099, "c": 8.654}, "sites": [["K", "2a", 0, 0.1093, 0], ["O", "2a", 0, 0.3009, 0.2903], ["O", "2b", 0.5, 0.2068, 0.6048], ["H", "2b", 0.5, 0.2739, 0.7106], ["H", "2b", 0.5, 0.3621, 0.5386], ["H", "4c", 0.1906, 0.4054, 0.3228], ["F", "2b", 0.5, 0.4028, 0.893]], "relaxed_in": "r²SCAN+rVV10", "starting_structure": "a calculated one from the Materials Project"}, "ground_state": {"method": "r²SCAN+rVV10", "program": "our DFT code", "energy_above_hull_meV_per_atom": 0, "magnetic_order": "none"}, "notes_on_the_results": {"notes": ["Aligned by the mean electrostatic potential, HSE06's valence-band top lies 0.94 eV below r²SCAN+rVV10's, and its conduction-band bottom 0.50 eV above r²SCAN+rVV10's, whose gap is 5.83 eV with the supercell's settings. Unless it is said below, a deep level stays put while those edges move, so its depth changes by that edge's shift.", "The formation energies and levels are from single points in our DFT code with r²SCAN+rVV10, at the same k-point, on the structures that VASP relaxed: the perfect cell's and the defect's at charges of +1, 0 and −1. The elements' energies are our DFT code's too, as the chemical potentials are. The structures, the spins and the orbitals that decide which states count are VASP's. So are r²SCAN's own gap and band edges above.", "The level (+1/−1) takes more than one electron at once (negative U), and there the charge 0 lies 1.36 eV higher.", "At a charge of +1, it has 1 H at 1.38 Å, where O had 2 H at 0.98 Å (of which 1 H is now 2.87 Å away), and lies 0.5 Å off the site, and one H atom has moved 2.4 Å away from the defect's site. At a charge of −1, it has 7 H at 2.32 to 3.16 Å and 3 K at 2.90 to 3.19 Å, where O had 4 H at 0.98 to 3.05 Å and 2 K at 2.70 to 2.77 Å, and lies 0.6 Å off the site, and 2 H atoms have moved 3.1 to 3.3 Å off their sites.", "At a charge of −1 at least one starting structure didn't settle, or rearranged the whole cell, and is left out.", "With the Fermi level at the valence-band top, the formation energy is 3.93 eV at a charge of 0. By these runs that charge is never stable.", "Cl₂, F₂, H₂ and O₂ are taken as no richer than at 1000 K and 1 bar, and all else is at 0 K. With the Fermi level less than 1.66 eV above the valence-band top, or less than 0.47 eV below the conduction-band bottom, its energy is below zero, so it would form until it had pushed the Fermi level back.", "Only the nearest neighbours are listed, so longer bonds may be left out. HSE06 often makes so wide a gap too narrow, by a few tenths of an eV or, in the widest, by over 2 eV, so levels may lie further from one edge or both than is given, and one just inside the true gap may be missed. The edges' error also passes into the formation energies of charged states, and of those with a shallow or localised carrier."]}, "run_times": {"this_property": ["Our DFT code, r²SCAN single point, 2 runs (16 atoms): 8 s (48 k-points) and 15 s (210 k-points) on 4 vCPUs (AMD EPYC).", "Our DFT code, r²SCAN single point with band energies (16 atoms, 48 k-points, bands at 85 k-points): 7 s on 16 vCPUs (AMD EPYC).", "Our DFT code, r²SCAN single point with band energies, 2 runs (16 atoms, 48 k-points): 8 s (bands at 8 k-points) and 10 s (bands at 16 k-points) on 4 vCPUs (AMD EPYC).", "Our DFT code, HSE06 single point (16 atoms, 32 k-points): 20 s on 16 vCPUs (Intel Xeon).", "Our DFT code, r²SCAN single point with band energies (16 atoms, 108 k-points, bands at 4 k-points): 14 s on 4 vCPUs (Intel Xeon).", "Our DFT code, r²SCAN DFPT Γ-point phonons, permittivity and Born charges with their ground state (16 atoms, 48 k-points, further k-points of its own for the field's response): 39 s on 4 vCPUs (AMD EPYC 9R45).", "pydefect, finite-size charge corrections, 13 runs: 2 to 4 s each on 4 vCPUs, summing to 31 s.", "Our DFT code, r²SCAN+rVV10 single point, 4 runs (64 atoms, 1 k-point): from 10 s (charged cell) to 32 s (spin-polarised) on 4 vCPUs (Intel Xeon), summing to 64 s.", "Our DFT code, r²SCAN+rVV10 single point with band energies (16 atoms, 108 k-points, bands at 4 k-points): 10 s on 4 vCPUs (Intel Xeon).", "Its runs, timed or not, include those on the perfect crystal, and any on an element, but not those behind its hull of competing phases."]}}